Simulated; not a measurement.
{"formula": "WIr8", "space_group": "I4/mmm", "property": "Mössbauer parameters", "of": {"nucleus": "193Ir"}, "method": {"name": "r²SCAN", "program": "dft", "known_error": "These runs use's own PAW data, which differ from the ground state's."}, "notes": ["Spin–orbit coupling is left out, which can move the gradients at and beside W and Ir. In our tests it moved some heavy elements' by next to nothing, and Bi's in Bi₂Se₃ by over half.", "Where the asymmetry is near 1, the signs and Vzz's axis say little."], "values": {"sites": {"Ir1": {"isomer_shift_mm_per_s": 0.25, "quadrupole_splitting_mm_per_s": 0.46, "Vzz_1e21_V_per_m2": 2.79, "asymmetry": 0.65, "Vzz_axis": "at right angles to c"}, "Ir2": {"isomer_shift_mm_per_s": 0.13, "quadrupole_splitting_mm_per_s": 0.45, "Vzz_1e21_V_per_m2": 2.6, "asymmetry": 0.84, "Vzz_axis": "at right angles to c (towards a neighbouring Ir)"}}, "mean_isomer_shift_mm_per_s": 0.19}, "structure": {"cell": {"a": 8.189, "c": 3.851}, "sites": [["W", "2a", 0, 0, 0], ["Ir", "8h", 0.3376, 0.3376, 0], ["Ir", "8i", 0.3319, 0, 0]], "relaxed_in": "r²SCAN", "starting_structure": "a calculated one, made by putting other elements into a structure from the Materials Project or the Crystallography Open Database and relaxing it with the learned potential PET-OMat"}, "ground_state": {"method": "r²SCAN", "program": "dft", "energy_above_hull_meV_per_atom": 0, "magnetic_order": "none"}, "notes_on_the_results": {"notes": ["The parameters are for atoms at rest. Velocities are for the γ ray of 73 keV. The splitting has the sign of eQVzz, for the ground level's tabulated quadrupole moment Q of +751 mb (Stone, IAEA, INDC(NDS)-0833, 2021). A site's number counts its element's sites in the structure's order.", "By Löwdin's projections in the DFT code, Ir1's d orbitals hold 7.87 electrons, and dxy + dx²−y² − (dxz + dyz)/2 − dz² is +0.01, with z along the axis of Vzz; Ir2's d orbitals hold 7.88 electrons, and dxy + dx²−y² − (dxz + dyz)/2 − dz² is +0.01, with z along the axis of Vzz. These counts move charge from anions to cations, so they compare only between sites with like neighbours, and to about 0.03 electron. A positive imbalance makes Vzz more positive, but uneven p orbitals, which aren't counted, often outweigh it.", "The isomer shift is against Ir metal, from the density at the nucleus by a straight line that is fitted to the measured shifts of 7 sites. So few sites make the known error itself unsure, and five of them are complex ions, which we calculated in salts of our own choice."]}, "run_times": {"this_property": ["r²SCAN single point with electric field gradients (9 atoms, 3,000 k-points): 2.5 min on 4 vCPUs (Intel Xeon).", "r²SCAN single point with electric field gradients on a coarser k-mesh as a check (9 atoms, 1,536 k-points): 32 s on 4 vCPUs (Intel Xeon).", "r²SCAN single point (9 atoms, 648 k-points): 29 s on 4 vCPUs (AMD EPYC).", "Together these used 14 vCPU-minutes."]}}